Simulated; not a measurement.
{"formula": "KCd2AlF8", "space_group": "P2/m", "property": "band gap", "method": {"name": "HSE06, without phonons or spin–orbit coupling, but for the values that name the coupling", "program": "dft"}, "notes": ["Coordinates of k are in the reciprocal axes of the conventional cell."], "structure": {"cell": {"a": 4.921, "b": 7.038, "c": 4.896, "beta": 91.15}, "sites": [["K", "1a", 0, 0, 0], ["Cd", "2l", 0.5, 0.259, 0.5], ["Al", "1b", 0, 0.5, 0], ["F", "2m", 0.2675, 0, 0.5921], ["F", "2n", 0.248, 0.5, 0.712], ["F", "4o", 0.2017, 0.3187, 0.1642]], "relaxed_in": "r²SCAN", "starting_structure": "a calculated one from the Alexandria database"}, "values": {"band_gap_eV": 5.7, "gap_type": "indirect, but nearly direct", "valence_top_at": "zone-boundary point k = (0, 0.5, 0)", "conduction_bottom_at": "Γ", "least_direct_gap_eV": 5.71, "least_direct_gap_at": "Γ", "band_gap_with_spin_orbit_eV": 5.7}, "ground_state": {"method": "r²SCAN", "program": "dft", "energy_above_hull_meV_per_atom": 84, "band_gap_eV": 4.26, "magnetic_order": "none"}, "notes_on_the_results": {"notes": ["Spin–orbit coupling doesn't change the gap in r²SCAN on this structure, and so is taken not to change HSE06's."], "on_the_method": {"known_error": "In our tests on ten ionic halides to which it gave 4 to 6 eV, HSE06 was 1.1 to 2.6 eV narrower than the measured band gap."}}, "run_times": {"this_property": ["HSE06 single point (12 atoms, 32 k-points): 15 s on 16 vCPUs (Intel Xeon).", "r²SCAN+SOC single point with band energies (12 atoms, 60 k-points, with a search for the band edges over many further k-points): 18 s on 16 vCPUs (Intel Xeon).", "Together these used 8.8 vCPU-minutes.", "Of these, the runs added for a study of the band edges with spin–orbit coupling (methods run: r²SCAN+SOC) used 4.8 vCPU-minutes.", "A calculation may also rest on runs that weren't added for it."]}}